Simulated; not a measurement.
{"formula": "CoRuRh6", "space_group": "P4/mmm", "property": "Mössbauer parameters", "of": {"nucleus": "99Ru"}, "method": {"name": "r²SCAN", "program": "dft", "known_error": "In our tests its isomer shifts missed 11 measured ones by 0.06 mm/s on average, of a range of 1.9."}, "notes": ["The parameters are for atoms at rest. Velocities are for the γ ray of 89.4 keV. The coupling is eQVzz, for the excited level's tabulated quadrupole moment Q of +231 mb (Stone, IAEA, INDC(NDS)-0833, 2021).", "The hyperfine field rests on the calculated magnetic order, leaves out its orbital and dipolar parts, which can be as large, and isn't given as a value. In our tests on two oxides, with parallel spins, it was 0.9 and 2.9 times the measured one.", "The isomer shift is against Ru metal, from the density at the nucleus by a straight line that is fitted to the measured shifts of 11 sites. Four of those are complex ions, which we calculated in salts of our own choice. We haven't compared this nucleus's calculated couplings with measured ones.", "The gradients are those of the magnetic state, whose order, uneven filling of the orbitals or slight distortion can give a site a gradient or an asymmetry that the structure's symmetry forbids.", "The remaining notes are on the crystal's structure and ground state.", "r²SCAN puts the magnetic metals Cr, Fe and Co too low in energy beside many of their compounds, so one that has been made can seem unstable, most of all where that element is among its competing phases.", "A non-collinear magnetic order, of which none was calculated, may be lower.", "r²SCAN can give a metal moments that are too large, or that the real one lacks, and can choose the wrong order."], "values": {"sites": {"Ru": {"isomer_shift_mm_per_s": -0.05, "quadrupole_coupling_mm_per_s": 0.04, "Vzz_1e21_V_per_m2": 0.55, "asymmetry": 0, "Vzz_axis": "along c", "contact_hyperfine_field_T": null}}}, "structure": {"cell": {"a": 5.35, "c": 3.757}, "sites": [["Co", "1a", 0, 0, 0], ["Ru", "1c", 0.5, 0.5, 0], ["Rh", "2f", 0, 0.5, 0], ["Rh", "4k", 0.2498, 0.2498, 0.5]], "relaxed_in": "r²SCAN", "starting_structure": "a calculated one from the Alexandria database"}, "ground_state": {"method": "r²SCAN", "program": "dft", "energy_above_hull_meV_per_atom": 27, "magnetic_order": "antiferromagnetic"}, "notes_on_the_results": {"notes": ["At Ru the calculation gives a contact hyperfine field of zero.", "By Löwdin's projections, Ru's d orbitals hold 7.16 electrons, and dxy + dx²−y² − (dxz + dyz)/2 − dz² is +0.02, with z along the axis of Vzz. These counts move charge from anions to cations, so they compare only between sites with like neighbours, and to about 0.03 electron. A positive imbalance makes Vzz more positive, but uneven p orbitals, which aren't counted, often outweigh it."]}, "run_times": {"this_property": ["r²SCAN single point with electric field gradients, 2 runs (16 atoms, spin-polarised): 25 s (400 k-points) and 50 s (882 k-points) on 16 vCPUs (AMD EPYC).", "r²SCAN single point (16 atoms, 512 k-points, spin-polarised): 39 s on 16 vCPUs (AMD EPYC).", "Together these used 30 vCPU-minutes."]}}